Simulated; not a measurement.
{"formula": "Ca3Pt2", "space_group": "P-3m1", "property": "plasma frequency and Fermi velocity", "method": {"name": "r²SCAN", "program": "The DFT code and BoltzTraP2 26.3.1", "known_error": "In our tests on 28 metals, its plasma frequencies missed the measured ones by 13% in the median and were mostly too high, most of all in the magnets Fe and FeSn, at 1.7 and 2.6 times the measured."}, "notes": ["BoltzTraP2 interpolated the bands from 423 irreducible k-points. The sums over the Fermi surface are at 300 K, without spin–orbit coupling. The plasma frequency is Drude's, unscreened. All electrons are taken to have one mean free path λ, which isn't calculated. Correlations that make electrons heavier are left out."], "caution": "The crystal's structure or ground state is in some doubt; see the notes after the results.", "values": {"plasma_frequency_eV": 3.16, "rms_fermi_velocity_1e5_m_per_s": 5.19, "resistivity_times_mean_free_path_1e-16_ohm_m2": 26.0, "lowest_plasma_frequency_eV": 3.02, "highest_plasma_frequency_eV": 3.43, "resistivity_times_mean_free_path_along_best_axis_1e-16_ohm_m2": 21.9, "resistivity_times_mean_free_path_along_worst_axis_1e-16_ohm_m2": 28.6}, "structure": {"cell": {"a": 4.898, "c": 6.015}, "sites": [["Ca", "1a", 0, 0, 0], ["Ca", "2d", "1/3", "2/3", 0.3337], ["Pt", "2d", "1/3", "2/3", 0.8356]], "relaxed_in": "r²SCAN", "starting_structure": "a calculated one from the Alexandria database"}, "ground_state": {"method": "r²SCAN", "program": "dft", "energy_above_hull_meV_per_atom": 41, "magnetic_order": "none"}, "notes_on_the_results": {"notes": ["The plasma frequency is 3.02 eV in the ab plane and 3.43 along c, with a root mean square of 3.16. On their own k-mesh, these sums have 0.35 states per eV and atom at the Fermi level.", "The resistivity times λ is 28.6 × 10⁻¹⁶ Ω m² in the ab plane and 21.9 along c, with a harmonic mean of 26.0.", "The remaining notes are on the crystal's structure and ground state.", "The crystal lies 41 meV per atom above another structure of this formula, one from the Materials Project in space group R-3."]}, "run_times": {"this_property": ["r²SCAN single point with band energies, 4 runs (5 atoms, 448 k-points): from 10 s (bands at 94 k-points) to 31 s (bands at 320 k-points) on 4 vCPUs (Intel Xeon), summing to 81 s.", "r²SCAN single point with band energies (5 atoms, 448 k-points, bands at 423 k-points): 10 s on 16 vCPUs (Intel Xeon).", "BoltzTraP2, band interpolation and Boltzmann transport, 3 runs (5 atoms, 3 bands): from 3 s (94 irreducible k-points) to 4 s (423 irreducible k-points) on 4 vCPUs (Intel Xeon), summing to 10 s.", "Together these used 8.7 vCPU-minutes."]}}